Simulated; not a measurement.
{"formula": "Sc2HfFe9", "space_group": "R-3m", "property": "Bader charges", "method": {"name": "r²SCAN, with Bader's analysis of the density", "program": "our DFT code", "known_error": "In our tests on over 100 crystals, our DFT code's and VASP's mean charges of an element differed by 0.01 e in the median, and by about 0.3 e at most, in perchlorates, where our DFT code's match a calculation with all the electrons."}, "notes": ["Sites are numbered by element in the order of the structure's list, and are given only where an element's atoms differ by 0.05 e or more.", "A Bader charge is not an oxidation state: in a salt it's usually smaller, and in an alloy it also counts how the atoms share the space.", "Our own script averages the atoms' charges, and gives any maximum of the density on a bond between two like atoms of a non-metal or metalloid to those atoms.", "Electrons between the atoms, as in an electride, count as an atom's unless the density has a maximum there.", "The values leave out spin–orbit coupling.", "The remaining notes are on the crystal's structure and ground state.", "r²SCAN puts the magnetic metals Cr, Fe and Co too low in energy beside many of their compounds, so one that has been made can seem unstable, most of all where that element is among its competing phases.", "r²SCAN can give a metal moments that are too large, or that the real one lacks, and can choose the wrong order."], "values": {"mean_charges_e": {"Sc": 1.44, "Hf": 1.56, "Fe": -0.49}, "charges_of_unlike_sites_e": {"Fe1": -0.69, "Fe2": -0.4, "Fe3": -0.49}, "mean_basin_volumes_Å3": {"Sc": 11.0, "Hf": 15.1, "Fe": 14.7}}, "structure": {"cell": {"a": 4.942, "c": 23.974}, "sites": [["Sc", "6c", 0, 0, 0.1431], ["Hf", "3a", 0, 0, 0], ["Fe", "3b", 0, 0, 0.5], ["Fe", "6c", 0, 0, 0.3329], ["Fe", "18h", 0.1663, 0.8337, 0.2507]], "relaxed_in": "r²SCAN", "starting_structure": "a calculated one from the Alexandria database"}, "ground_state": {"method": "r²SCAN", "program": "our DFT code", "energy_above_hull_meV_per_atom": 57, "magnetic_order": "ferrimagnetic"}, "run_times": {"this_property": ["Our DFT code, r²SCAN single point with Bader charges (12 atoms, 500 k-points, spin-polarised): 60 s on 16 vCPUs (Intel Xeon)."]}}